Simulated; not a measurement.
{"step": "cyclo[C(C(CH)(CH2))CCHC(CH2)CHCH]* → cyclo[C(C(C)(CH2))CCHC(CH2)CHCH]* + H*", "face": "Ru(10-15)", "about": "Part of a network of reactions for the thermal atomic layer deposition of Ru on itself. The slab was cut from the crystal at rev-vdW-DF2's lattice (a = 2.711, c = 4.276 Å), and is 7.2 Å thick, with its lowest 50% of atoms held. It has narrow (0001) terraces, between steps of both close-packed sorts. In rev-vdW-DF2's tests of this slab with Cl, CO and an adatom, a finer k-mesh than the energies' moved an energy of adsorption by up to 0.01 eV (0.6%), a wider cell (where the site was the same) by 0.01 eV (0.6%), and more held layers by 0.13 eV (7.0%), where the percentages are of those energies' mean size.", "method": "Plane-wave PAW DFT in our DFT code. rev-vdW-DF2 made the structures and vibrations, from starts that learned potentials proposed, and r²SCAN+rVV10, optB88-vdW and RPBE are single points on those structures. optB88-vdW is close kin to rev-vdW-DF2, so their agreement shows little, and RPBE has no dispersion, so it binds large fragments too weakly. A star marks what is adsorbed. Each fragment is alone in its cell on a clean face, where a film that grows is crowded and rough. Energies are electronic, with no zero-point energy unless they say so. The slab is Ru100, with its lowest 50 atoms held, in a cell of 1.69 nm² by 22.5 Å, with a dipole correction. Its k-mesh is 2×2 shifted for structures and 2×2 shifted for energies, which are extrapolated from a Gaussian smearing of 0.2 eV. Each energy had a search for lower electronic states. rev-vdW-DF2's also tested for a magnet, and the other methods have spin only where it found one. Wavenumbers are with the slab held still, so by the reduced mass the stretch of a bond to one of its atoms is too low, by up to about half where that atom is much the lighter. Reactants and products are each at their lowest found, and apart, from runs that aren't among those timed here. Atoms count as bonded within 1.22 times the sum of their covalent radii plus 0.1 Å, and hollows of different stacking aren't told apart.", "search": "The learned potential PET-MAD began 18 scans and 40 guesses with the bonds half made, and refined the lowest, which it also tried at 24 other places. Another learned potential climbed from 32 copies of the lowest tops. DFT tried 3 of the lowest paths, and a lower one may exist. Moves between sites and conformers are taken to be faster than the step. One calculator jumped between all these structures, which is the likely cause of any warning on its trajectory's energy.", "known_errors": ["Against 15 barriers of small molecules on Ru, Rh, Ir and NiAl, derived from measurements (three are those of functionals that match molecular beams, one of them RPBE), the mean absolute error was 0.41 eV (46% of the mean size) in rev-vdW-DF2, 0.50 (55%) in r²SCAN+rVV10, 0.35 (39%) in optB88-vdW and 0.16 (18%) in RPBE. On average rev-vdW-DF2 put the 7 from the gas 0.56 eV (77%) too low, the 5 splittings on the surface 0.29 eV (31%) too low and the 3 recombinations 0.28 eV (22%) too high. In rev-vdW-DF2, 29 differences between them of over 0.2 eV (0.87 on average) were 58% off, and 86% had the right sign. So rev-vdW-DF2 missed our pass mark (0.2 eV and 25%, with differences under 50% off and 85% right in sign). RPBE met it. Trends between faces are barely tested. No measured case had a halogen, a precursor or a large ligand, or was on Mo or a silicide.", "A random 162 steps were searched again on PET-MAD alone, about three times as hard and from another seed. In rev-vdW-DF2 its top was over 0.1 eV lower (about 14% of a typical barrier) in 24, and that much higher in 11. Only 10 of the lower ones were converged saddles that lead to the products, and those were at most 0.5 eV lower.", "As a test of the program alone, VASP made r²SCAN+rVV10 single points on the same structures for 1099 steps of smaller fragments without spin. Its barriers differed from our DFT code's by a mean 0.004 eV (0.6% of their mean size), and by at most 0.03."], "outcome": "The top is a saddle that was converged on DFT's forces, with a negative curvature along its mode. DFT relaxations from its two sides gave the structures before and after it. Those could stop at 0.05 eV/Å, so either may be a shelf and no true minimum.", "top_above_the_reactants_eV": {"rev-vdW-DF2": 0.9, "r²SCAN+rVV10": 0.96, "optB88-vdW": 0.99, "RPBE": 0.98, "range": "0.09 eV, 9% of their mean size (0.09 eV without RPBE)"}, "reaction_energy_eV": {"rev-vdW-DF2": -0.2, "r²SCAN+rVV10": -0.2, "optB88-vdW": -0.16, "RPBE": -0.23, "range": "0.07 eV, 35% of their mean size (0.04 eV without RPBE)", "signs": "agree"}, "rates": {"about": "By transition-state theory, at kT/h over the highest in free energy of the top and the two sides, with no tunnelling, diffusion or count of equivalent paths. Where two fragments meet, a constant is per site, and is to be multiplied by both coverages. The adsorbate's atoms vibrate harmonically on a rigid slab, with imaginary modes and those under 50 cm⁻¹ raised to that, which understates the entropy of what is loosely bound.", "°C": [200, 300, 400], "forward": {"rev-vdW-DF2_zero_point_change_to_the_top_eV": -0.18, "rev-vdW-DF2_prefactor_over_the_top_at_300_°C_per_s": "2.2e+13", "log10_rate_constant_per_s": {"rev-vdW-DF2": [5.5, 6.9, 8.0], "r²SCAN+rVV10": [4.9, 6.4, 7.5], "optB88-vdW": [4.6, 6.2, 7.3], "RPBE": [4.7, 6.3, 7.4], "range": [0.9, 0.7, 0.7], "range_without_RPBE": [0.9, 0.7, 0.7]}}, "backward": {"rev-vdW-DF2_zero_point_change_to_the_top_eV": -0.03, "rev-vdW-DF2_prefactor_over_the_top_at_300_°C_per_s": "1.9e+13", "log10_rate_constant_per_s": {"rev-vdW-DF2": [1.8, 3.9, 5.3], "r²SCAN+rVV10": [1.2, 3.4, 4.9], "optB88-vdW": [1.3, 3.4, 4.9], "RPBE": [0.7, 3.0, 4.6], "range": [1.1, 0.9, 0.7], "range_without_RPBE": [0.6, 0.5, 0.4]}}}, "in_rev-vdW-DF2": {"apart": {"cyclo[C(C(CH)(CH2))CCHC(CH2)CHCH]*": "C to 2 Ru (×2); C to 1 Ru (×7); C to 3 Ru", "cyclo[C(C(C)(CH2))CCHC(CH2)CHCH]*": "C to 3 Ru; C to 1 Ru (×8); C to 2 Ru", "H*": "H to 2 Ru"}, "along_the_path": {"before": {"eV_against_the_top_on_the_structures_mesh": -0.91, "parting_C1–H2_Å": 1.1, "bonded": "C to 2 Ru (×2); C to 1 Ru (×7); C to 3 Ru"}, "top": {"eV_against_the_top_on_the_structures_mesh": 0.0, "parting_C1–H2_Å": 1.48, "bonded": "C to 4 Ru; H to 1 Ru; C to 2 Ru (×2); C to 1 Ru (×7)"}, "after": {"eV_against_the_top_on_the_structures_mesh": -0.81, "parting_C1–H2_Å": 3.06, "bonded": "C to 4 Ru; H to 2 Ru; C to 2 Ru (×2); C to 1 Ru (×7)"}}, "at_the_top": {"bonds_to_the_slab_Å": {"C1–Ru(s)": [2.01, 2.08, 2.44, 2.47], "H2–Ru(s)": [1.7], "C3–Ru(s)": [2.43, 2.45], "C4–Ru(s)": [2.18], "C7–Ru(s)": [2.42], "C8–Ru(s)": [2.02, 2.37], "C9–Ru(s)": [2.24], "C11–Ru(s)": [2.24], "C12–Ru(s)": [2.17], "C15–Ru(s)": [2.22], "C17–Ru(s)": [2.19]}, "own_bonds_Å": {"C1–C3": 1.46, "C3–C4": 1.44, "C3–C7": 1.49, "C7–C8": 1.44, "C8–C9": 1.44, "C9–C11": 1.47, "C11–C12": 1.47, "C11–C15": 1.44, "C7–C17": 1.46, "C15–C17": 1.45}, "bader_charge_e": -1.44, "bader_charges_e": {"C1": -0.46, "C3": -0.06, "C4": -0.15, "C7": -0.08, "C8": -0.25, "C9": -0.13, "C11": -0.08, "C12": -0.18, "C15": -0.12, "C17": -0.12}, "work_function_eV": {"clean": 4.87, "with_it": 4.42}, "d_band_centre_of_the_bonded_atoms_when_clean_eV": -1.44, "largest_move_of_a_slab_atom_Å": 0.14, "wavenumbers_cm-1": "719i 74 153 197 220 271 300 319 332 339 365 385 404 438 441 466 505 549 586 596 606 616 677 703 749 768 817 829 878 915 965 980 982 1015 1064 1134 1163 1220 1273 1279 1297 1304 1360 1387 1398 1413 1713 2656 2941 2992 3004 3016 3057 3072", "structure_Å": "C1 0.00 0.00 0.22; H2 0.00 1.13 1.18; C3 -0.54 -1.22 0.82; C4 -1.85 -1.34 1.39; H5 -2.32 -0.40 1.72; H6 -2.01 -2.19 2.06; C7 0.53 -2.25 0.95; C8 0.34 -3.62 0.55; C9 1.37 -4.59 0.80; H10 1.04 -5.64 1.04; C11 2.63 -4.22 1.45; C12 3.64 -5.25 1.71; H13 4.36 -5.00 2.51; H14 3.23 -6.27 1.83; C15 2.77 -2.85 1.89; H16 3.56 -2.61 2.60; C17 1.73 -1.86 1.67; H18 1.65 -1.04 2.40; Ru(s) -1.04 0.62 -1.48; Ru(s) 0.27 -1.79 -1.42; Ru(s) 0.98 1.73 -0.08; Ru(s) 2.35 -0.71 -0.09; Ru(s) -2.38 -1.69 -0.69; Ru(s) 1.54 -4.22 -1.40; Ru(s) -1.15 -4.14 -0.71; Ru(s) 3.67 -3.03 -0.13; Ru(s) 4.84 -5.44 -0.09"}}, "notes": ["Whatever has over nine atoms other than H is in a wider cell than the rest. Each energy is taken against its own cell's clean slab."], "run_times": ["a search for a fragment's poses with the learned potential PET-MAD (118 atoms): 889 s on 16 vCPUs (AMD EPYC).", "a search for a step's saddles with the learned potential PET-MAD (118 atoms): 718 s on 16 vCPUs (AMD EPYC).", "rev-vdW-DF2 search for a saddle and its ends in our DFT code, with the learned potential PET-MAD choosing the steps, 2 runs (118 atoms): 1,625 to 2,004 s each on 16 vCPUs (AMD EPYC).", "rev-vdW-DF2 relaxation of a slab in our DFT code (100 atoms): 60 s on 16 vCPUs (AMD EPYC).", "rev-vdW-DF2 single point on a slab in our DFT code, with a search for lower electronic states, 3 runs (100 to 118 atoms): 82 to 747 s each on 16 vCPUs (AMD EPYC).", "r²SCAN+rVV10 single point on a slab in our DFT code, with a search for lower electronic states, 2 runs (100 to 118 atoms): 312 to 339 s each on 16 vCPUs (AMD EPYC).", "optB88-vdW single point on a slab in our DFT code, with a search for lower electronic states, 2 runs (100 to 118 atoms): 65 to 77 s each on 16 vCPUs (AMD EPYC).", "RPBE single point on a slab in our DFT code, with a search for lower electronic states, 2 runs (100 to 118 atoms): 55 to 63 s each on 16 vCPUs (AMD EPYC).", "searches for saddles and their ends with a learned potential, and not DFT (118 atoms): 22 s on one shared H100.", "rev-vdW-DF2 force constants of an adsorbate by finite differences in our DFT code, 3 runs (118 atoms): 1,308 to 1,501 s each on 16 vCPUs (AMD EPYC)."]}